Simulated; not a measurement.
{"formula": "SnO", "space_group": "P4/nmm", "property": "point defect", "of": {"defect": "Cl on O's site"}, "method": {"name": "r²SCAN+rVV10 supercell at one k-point, searched from several starting structures in PBEsol, corrected for its size, and set against HSE06's band edges, with the energies of the states that are stable or nearly so from a larger supercell of 100 atoms", "program": "VASP 6.6.1, with our DFT code for the band edges and the permittivity, and pydefect 0.10.1 for the correction", "known_error": "Twenty donors' levels were 0.15 eV from measured ones on average, but the seven deeper than 0.1 eV were 0.4 off and the worst 1.4; formation energies were 0.5 eV off for Schottky and Frenkel pairs, nearly all in halides, and a like calculation of neutral oxygen vacancies was 0.8 eV off; those tests had no larger supercell and no host whose gap r²SCAN closes."}, "notes": ["Charges from +1 to −1 were calculated, in a supercell of 48 atoms whose images lie 9.7 Å apart. There, at one mean-value k-point, away from Γ, VASP relaxed ten defect structures with PBEsol, and then, with r²SCAN+rVV10, the best at each charge that the defect held. A relaxation stops, often at its first step in the second functional, once it is predicted to gain under 4 meV more in the first or 8 meV in the second, and that gain is counted. One that runs out of steps may have up to 50 meV left. The size correction (after Kumagai and Oba) uses a static permittivity of 12 to 22 by axis, from our DFT code's perturbation theory with r²SCAN. That functional gives this crystal next to no gap, so the permittivity is a rough one, from a coarse k-mesh that avoids the points of high symmetry.", "Cl₂ and O₂ are taken as no richer than at 1000 K and 1 bar, and all else is at 0 K.", "The values leave out spin–orbit coupling."], "caution": "Some of these results are doubtful; see the notes after them.", "values": {"host_band_gap_eV": 0.27, "stable_charges": [1, 0], "further_charges_may_be_stable": true, "transition_levels": [{"charges": "+1/0", "above_valence_band_eV": 0.26, "below_conduction_band_eV": 0.01, "kind": "shallow donor"}], "formation_energy_with_fermi_level_at_valence_band_top_eV": {"+1": 2.21, "0": 2.48}, "formation_energy_with_fermi_level_in_mid_gap_eV": 2.35, "growth_for_these_energies": {"favours_the_defect": "most", "chemical_potentials_from_elements_at_0_K_eV": {"Cl": -1.83, "O": -2.93}, "in_equilibrium_with": ["the phases into which the crystal would decompose, in its place", "elemental Sn", "solid SnCl₂ from the Materials Project"]}}, "structure": {"origin_choice": 2, "cell": {"a": 3.794, "c": 4.767}, "sites": [["Sn", "2c", 0.25, 0.25, 0.2403], ["O", "2a", 0.75, 0.25, 0]], "relaxed_in": "r²SCAN+rVV10", "starting_structure": "a measured one from the Crystallography Open Database"}, "ground_state": {"method": "r²SCAN+rVV10", "program": "our DFT code", "energy_above_hull_meV_per_atom": 39, "magnetic_order": "none"}, "notes_on_the_results": {"notes": ["Aligned by the mean electrostatic potential, HSE06's valence-band top lies 0.16 eV below r²SCAN+rVV10's, and its conduction-band bottom 0.09 eV above r²SCAN+rVV10's, whose gap is 0.02 eV with the supercell's settings. Since its bands meet or nearly do, r²SCAN+rVV10's edges needn't be the same states as HSE06's, so whatever rests on them is rough. Unless it is said below, a deep level stays put while those edges move, so its depth changes by that edge's shift.", "With r²SCAN+rVV10, VASP also relaxed the states that are stable or nearly so in a larger supercell, of 100 atoms whose images lie 12.3 Å apart, and corrected them likewise. That changed their energies by −0.02 eV at +1. The results include those changes, while the structures and any other state's energy are the first cell's. Counting from the valence-band top, the first cell alone gave (+1/0) shallow, about 0.011 eV from the conduction-band bottom by a hydrogen-like model.", "The level (+1/0) is shallow: no deeper state of its electron was found by a search that began in PBEsol, and a hydrogen-like model with a calculated band mass of 0.28 free-electron masses binds it by roughly 0.011 eV.", "At a charge of +1, it has 4 Sn at 2.54 to 2.74 Å and 4 O at 2.83 to 2.87 Å, where O had 4 Sn at 2.22 Å and 4 O at 2.68 Å, and lies 0.7 Å off the site.", "These energies put the crystal 39 meV per atom above its competing phases of other formulas, so it is taken as level with them, which narrows the chemical potentials' range or fixes them.", "With the Fermi level at the valence-band top, the formation energy is 4.17 eV at a charge of −1. By these runs that charge is never stable, and in a larger cell the defect may not keep it.", "A DX centre isn't ruled out, since the search has missed that deep state of charge −1 in other such donors. With so narrow a gap in r²SCAN the bands are far from parabolic, so the band mass is rough, and so is a shallow level's depth. Only the nearest neighbours are listed, so longer bonds may be left out.", "The remaining notes are on the crystal's structure and ground state.", "Only estimates put some other structures of this formula higher, so one may still be lower. They rest partly on a stored DFT result in our DFT code's r²SCAN+rVV10, and partly on structures that a learned potential relaxed, and DFT didn't.", "The ground state's bands, in r²SCAN+rVV10, touch or overlap only slightly, and that functional can close a real gap."]}, "run_times": {"this_property": ["Our DFT code, r²SCAN single point, 2 runs (4 atoms): 3 s (150 k-points) and 3 s (588 k-points) on 4 vCPUs (AMD EPYC).", "Our DFT code, r²SCAN single point with band energies, 3 runs (4 atoms): from 3 s (320 k-points, bands at 12 k-points) to 4 s (320 k-points, bands at 175 k-points) on 4 vCPUs (AMD EPYC), summing to 10 s.", "Our DFT code, r²SCAN single point with band energies (4 atoms, 320 k-points, bands at 899 k-points): 4 s on 16 vCPUs (AMD EPYC).", "Our DFT code, HSE06 single point with band energies (4 atoms, 216 k-points, bands at 1 k-point): 10 s on 16 vCPUs (AMD EPYC).", "Our DFT code, r²SCAN DFPT permittivity and Born charges with their ground state (4 atoms, 108 k-points): 29 s on 4 vCPUs (AMD EPYC).", "Our DFT code, r²SCAN DFPT Γ-point phonons with their ground state (4 atoms, 108 k-points): 23 s on 4 vCPUs (AMD EPYC).", "pydefect, finite-size charge corrections, 10 runs: 2 to 3 s each on 4 vCPUs (AMD EPYC), summing to 22 s.", "Its runs, timed or not, include those on the perfect crystal, and any on an element, but not those behind its hull of competing phases."]}}